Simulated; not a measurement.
{"formula": "VO(PO4)", "space_group": "P4/n", "property": "Seebeck coefficient against doping and temperature", "of": {"carriers": "electrons"}, "method": {"name": "Boltzmann equation at a constant relaxation time, on r²SCAN's bands with spin–orbit coupling and without rVV10", "program": "The DFT code and BoltzTraP2 26.3.1"}, "notes": ["BoltzTraP2 interpolated the bands from 118 k-points that symmetry leaves distinct, and misses further points near the edges by about 1 meV.", "Each mass is that of one parabolic band with as many electrons and the same conductivity or Seebeck coefficient.", "The values without an axis are for grains of all orientations side by side.", "While one sign of carrier conducts, the coefficient depends on how the relaxation time changes with energy, and not on its length. The second set of values has scattering in proportion to the density of states, which in doped crystals missed measurements by more, nearly always falling short, and sometimes had the wrong sign.", "Doping only moves the Fermi level in the static crystal's bands, which is crude at 10²¹ per cm³. Phonon drag and polarons are left out, and whether the crystal can be so doped or so heated isn't calculated.", "The remaining notes are on the crystal's structure and ground state.", "The gap in r²SCAN+rVV10 is typically 20 to 30% too narrow, by our tests."], "caution": "Some of these results are doubtful; see the notes after them.", "structure": {"origin_choice": 2, "cell": {"a": 6.16, "c": 4.156}, "sites": [["V", "2c", 0.25, 0.25, 0.1235], ["P", "2a", 0.25, 0.75, 0], ["O", "2c", 0.25, 0.25, 0.7458], ["O", "8g", 0.0486, 0.7272, 0.7845]], "relaxed_in": "r²SCAN+rVV10", "starting_structure": "a calculated one from the Materials Project"}, "values": {"net_doping_per_cm3": [1e+18, 1e+19, 1e+20, 1e+21], "seebeck_coefficient_microvolt_per_K": {"300 K": [-703, -504, -308, -130], "600 K": [-789, -591, -393, -200], "900 K": [-827, -629, -430, -233]}, "seebeck_coefficient_with_scattering_by_density_of_states_microvolt_per_K": {"300 K": [-641, -443, -248, -71], "600 K": [-730, -532, -334, -142], "900 K": [-782, -584, -386, -191]}, "seebeck_coefficient_by_axis_microvolt_per_K": {"a": {"300 K": [-703, -505, -309, -131], "600 K": [-791, -593, -395, -203], "900 K": [-830, -632, -434, -237]}, "c": {"300 K": [-699, -501, -305, -126], "600 K": [-775, -577, -379, -184], "900 K": [-807, -609, -411, -212]}}, "conductivity_over_relaxation_time_1e18_per_ohm_m_s": {"300 K": [0.0088, 0.088, 0.87, 7.5], "600 K": [0.0056, 0.056, 0.55, 4.9], "900 K": [0.0038, 0.038, 0.37, 3.5]}, "conductivity_over_relaxation_time_by_axis_1e18_per_ohm_m_s": {"a": {"300 K": [0.011, 0.11, 1.1, 9.4], "600 K": [0.0071, 0.071, 0.7, 6.3], "900 K": [0.0049, 0.049, 0.48, 4.5]}, "c": {"300 K": [0.0043, 0.043, 0.42, 3.6], "600 K": [0.0026, 0.026, 0.25, 2.2], "900 K": [0.0016, 0.016, 0.16, 1.4]}}, "undoped_seebeck_coefficient_microvolt_per_K": {"900 K": 528}, "undoped_seebeck_coefficient_with_scattering_by_density_of_states_microvolt_per_K": {"900 K": 868}, "undoped_seebeck_coefficient_by_axis_microvolt_per_K": {"a": {"900 K": 557}, "c": {"900 K": 274}}, "undoped_conductivity_over_relaxation_time_1e18_per_ohm_m_s": {"900 K": 0.00012}, "undoped_conductivity_over_relaxation_time_by_axis_1e18_per_ohm_m_s": {"a": {"900 K": 0.00016}, "c": {"900 K": 3.8e-05}}, "undoped_carriers_of_each_sign_per_cm3": {"900 K": 8600000000000000.0}, "fermi_level_above_the_conduction_band_bottom_eV": {"300 K": [-0.15, -0.09, -0.03, 0.05], "600 K": [-0.37, -0.25, -0.13, 0.0], "900 K": [-0.61, -0.43, -0.25, -0.07]}, "conductivity_mass_in_electron_masses": {"300 K": [3.2, 3.2, 3.3, 3.8], "600 K": [5.0, 5.0, 5.1, 5.7], "900 K": [7.5, 7.5, 7.5, 8.1]}, "seebeck_mass_in_electron_masses": {"300 K": [5.1, 5.1, 5.1, 5.0], "600 K": [4.9, 4.9, 4.9, 4.8], "900 K": [4.4, 4.4, 4.4, 4.2]}, "highest_power_factor_over_relaxation_time_1e10_W_per_m_K2_s": {"300 K": 13, "600 K": 20, "900 K": 19}, "doping_at_that_power_factor_per_cm3": {"300 K": 7e+20, "600 K": 1e+21, "900 K": 1e+21}, "seebeck_coefficient_at_that_power_factor_microvolt_per_K": {"300 K": -159, "600 K": -200, "900 K": -233}, "gap_of_these_bands_eV": 1.84}, "ground_state": {"method": "r²SCAN+rVV10", "program": "dft", "energy_above_hull_meV_per_atom": 21, "magnetic_order": "none"}, "notes_on_the_results": {"notes": ["The bands have a gap of 1.84 eV, against a gap of 1.84 eV without spin–orbit coupling.", "Within 0.3 eV of their bottom, the conduction bands have minima at M (one valley, shared by 2 bands). Valleys with a barrier of under 15 meV between them count as one.", "The undoped values hang on the gap, and the coefficient above all on the assumption that electrons and holes have the same relaxation time. At 900 K they hold only for a perfect crystal, since a real one's defects can outnumber so few carriers. At 900 K the coefficient can be tens of μV/K off, since the sums count no state over 18 kT from the Fermi level. At 300 and 600 K the gap is too wide for the sums to give them.", "The highest power factor is sought among the dopings of 10¹⁷ to 10²¹ per cm³ that give the coefficient the carriers' own sign, and leave the Fermi level within 0.5 eV of the gap. At 600 and 900 K it is still rising at one of those limits.", "The remaining notes are on the crystal's structure and ground state.", "The crystal lies 21 meV per atom above another structure of this formula, one from the Materials Project in space group P4/n too but with its atoms arranged differently."], "on_the_method": {"known_error": "In our only tests with gaps over 1 eV in r²SCAN, on three oxides and TiCoSb, whose gaps reach 2.2 eV, it fell short of all 14 measured coefficients, typically by a third."}}, "run_times": {"this_property": ["r²SCAN single point, 2 runs (14 atoms): 7 s (54 k-points) and 11 s (216 k-points) on 4 vCPUs (AMD EPYC).", "r²SCAN single point with band energies, 2 runs (14 atoms, 54 k-points): 6 s (bands at 6 k-points) and 12 s (bands at 67 k-points) on 4 vCPUs (AMD EPYC).", "r²SCAN+SOC single point with band energies, 2 runs (14 atoms, 54 k-points): 9 s (bands at 39 k-points) and 18 s (bands at 119 k-points) on 16 vCPUs (AMD EPYC).", "BoltzTraP2, band interpolation and Boltzmann transport (14 atoms, 11 bands, 118 irreducible k-points): 5 s on 4 vCPUs (AMD EPYC).", "BoltzTraP2, band interpolation and search for valleys (14 atoms, 11 bands, 118 irreducible k-points): 2 s on 4 vCPUs (AMD EPYC).", "Together these used 10 vCPU-minutes."]}}